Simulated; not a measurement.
{"formula": "C4H6FO6Tb", "space_group": "C2/m", "property": "band gap", "method": {"name": "HSE06, without phonons or spin–orbit coupling", "program": "our DFT code"}, "notes": ["Real 4f levels can lie within the gap, and absorb light below it.", "Coordinates of k are in the reciprocal axes of the conventional cell.", "The remaining notes are on the crystal's structure and ground state.", "Tb is calculated as trivalent, with its 4f electrons held in the core, so their moment and levels are left out. Its PAW file is pslibrary's, regenerated with an added f projector that was set by agreement with VASP."], "structure": {"cell": {"a": 9.07, "b": 9.742, "c": 8.84, "beta": 119.51}, "sites": [["Tb", "4i", 0.1002, 0, 0.2368], ["H", "8j", 0.0497, 0.391, 0.2437], ["H", "8j", 0.1225, 0.3362, 0.958], ["H", "8j", 0.1693, 0.0778, 0.5856], ["C", "8j", 0.0874, 0.3755, 0.8287], ["C", "8j", 0.132, 0.2713, 0.7308], ["O", "4i", 0.2062, 0, 0.5423], ["O", "4i", 0.3255, 0, 0.16], ["O", "8j", 0.0793, 0.15, 0.7208], ["O", "8j", 0.2188, 0.3091, 0.6634], ["F", "4g", 0, 0.1319, 0]], "relaxed_in": "r²SCAN+rVV10", "starting_structure": "a measured one from the Crystallography Open Database"}, "values": {"band_gap_eV": 6.6, "gap_type": "indirect", "valence_top_at": "Γ", "conduction_bottom_at": "zone-boundary point k = (1, 0, −0.5)", "least_direct_gap_eV": 6.7, "least_direct_gap_at": "zone-boundary point k = (1, 0, −0.5)"}, "ground_state": {"method": "r²SCAN+rVV10", "program": "our DFT code", "energy_above_hull_meV_per_atom": 132, "band_gap_eV": 5.26, "magnetic_order_without_4f_moments": "none"}, "notes_on_the_results": {"notes": ["The remaining notes are on the crystal's structure and ground state.", "Its volume ends 6% smaller than in the measured structure from which it began. The calculation leaves out thermal and zero-point expansion.", "Tb's filled 4f level can really lie above the anions' bands, and narrow the gap greatly. Tb₂O₃'s measured optical gap is 3.8 eV (quoted by Gillen et al., arXiv:1208.0503), while in our test HSE06 gave 5.1 with Tb's 4f shell frozen."], "on_the_method": {"known_error": "In our tests on 19 crystals other than halides to which it gave over 6 eV, HSE06 missed the measured gap, mostly an edge of absorption, by 0.65 eV on average, and was usually too narrow."}}, "run_times": {"this_property": ["Our DFT code, HSE06 single point with band energies (36 atoms, 18 k-points, bands at 4 k-points): 1.9 min on 16 vCPUs (AMD EPYC)."]}}